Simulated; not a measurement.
{"formula": "La7Os4C9", "space_group": "C2/m", "property": "plasma frequency and Fermi velocity", "method": {"name": "r²SCAN", "program": "The DFT code and BoltzTraP2 26.3.1", "known_error": "In our tests on 28 metals, its plasma frequencies missed the measured ones by 13% in the median and were mostly too high, most of all in the magnets Fe and FeSn, at 1.7 and 2.6 times the measured."}, "notes": ["BoltzTraP2 interpolated the bands from 448 irreducible k-points. The sums over the Fermi surface are at 300 K, without spin–orbit coupling. The plasma frequency is Drude's, unscreened. All electrons are taken to have one mean free path λ, which isn't calculated. Correlations that make electrons heavier are left out."], "values": {"plasma_frequency_eV": 1.24, "rms_fermi_velocity_1e5_m_per_s": 1.85, "resistivity_times_mean_free_path_1e-16_ohm_m2": 62.9, "lowest_plasma_frequency_eV": 1.11, "highest_plasma_frequency_eV": 1.41, "resistivity_times_mean_free_path_along_best_axis_1e-16_ohm_m2": 47.3, "resistivity_times_mean_free_path_along_worst_axis_1e-16_ohm_m2": 78.3}, "structure": {"cell": {"a": 12.02, "b": 5.44, "c": 11.977, "beta": 110.8}, "sites": [["La", "2a", 0, 0, 0], ["La", "4i", 0.1397, 0, 0.6174], ["La", "4i", 0.1447, 0, 0.3208], ["La", "4i", 0.3725, 0, 0.1561], ["Os", "4i", 0.3589, 0, 0.8588], ["Os", "4i", 0.4348, 0, 0.5721], ["C", "2b", 0, 0.5, 0], ["C", "4i", 0.0809, 0, 0.8208], ["C", "4i", 0.1982, 0, 0.8554], ["C", "4i", 0.3865, 0, 0.7101], ["C", "4i", 0.3931, 0, 0.3888]], "relaxed_in": "r²SCAN", "starting_structure": "a calculated one from the Materials Project"}, "ground_state": {"method": "r²SCAN", "program": "dft", "energy_above_hull_meV_per_atom": 0, "magnetic_order": "none"}, "notes_on_the_results": {"notes": ["The plasma frequency is 1.41 eV at 11° from [10−1], 1.20 along b and 1.11 at 11° from [101], with a root mean square of 1.24. On their own k-mesh, these sums have 0.32 states per eV and atom at the Fermi level.", "The resistivity times λ is 47.3 × 10⁻¹⁶ Ω m² at 13° from [10−1], 72.6 along b and 78.3 at 13° from [101], with a harmonic mean of 62.9."]}, "run_times": {"this_property": ["r²SCAN single point with band energies, 5 runs (20 atoms, 128 k-points): from 22 s (bands at 69 k-points) to 53 s (bands at 320 k-points) on 16 vCPUs (AMD EPYC), summing to 3.5 min.", "BoltzTraP2, band interpolation and Boltzmann transport, 3 runs (20 atoms, 6 bands): from 3 s (69 irreducible k-points) to 3 s (448 irreducible k-points) on 4 vCPUs (AMD EPYC), summing to 9 s.", "Together these used 57 vCPU-minutes."]}}